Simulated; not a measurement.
{"formula": "NaCoRuCl6", "space_group": "C2", "property": "phonon spectrum", "method": {"name": "harmonic phonons by finite displacements in r²SCAN+U", "program": "The DFT code for the forces and phonopy 4.13 for the interpolation, with our own scripts for the force constants and sums", "known_error": "In our tests of r²SCAN on magnetic insulators, mostly with a U, the highest optical frequency at Γ, without any longitudinal shift, was typically 1% from the measured one and at worst 35% (17 crystals), and the entropy, which lacks the spins' part, up to 22% too low (4)."}, "notes": ["The force constants are from frozen waves at 6 distinct wavevectors, on a superlattice that is at least 12 Å across.", "The LO–TO splitting is from Born charges and ε∞ found by perturbation theory with PBEsol+U, on the crystal as relaxed in PBEsol+U, with a U of 3.32 eV on Co and 3.5 eV on Ru, so the longitudinal modes and the highest frequency are less sure than the rest.", "The optical frequencies at Γ are without the shift of the longitudinal modes.", "The sums over the modes are given whether or not the crystal survives to each temperature, and leave out anharmonicity, thermal expansion and the spins' part.", "An instability between the calculated wavevectors could be missed, as could a weak one to a uniform strain.", "The Debye temperature is that of a Debye spectrum with the same mean frequency, and can lie far from the usual one, which rests on the sound waves.", "The dispersion's lines are in the reciprocal axes of the conventional cell, and run from Γ up to the wave that doubles the primitive cell. A point with * is interpolated, which is least sure for the lowest branches, and can make a real mode imaginary. At ζ = 0 the longitudinal modes have their shift for that direction.", "Wavevectors q are in the reciprocal axes of the conventional cell. After ≡ comes the shortest equivalent one.", "The remaining notes are on the crystal's structure and ground state.", "The crystal's structure is within 0.1 Å of space group P312.", "r²SCAN+U can choose the wrong magnetic order, or give one to a crystal that really has none.", "With a U, an order of the d orbitals can distort a crystal far more than it really does."], "caution": "Some of these results are doubtful; see the notes after them.", "structure": {"cell": {"a": 6.244, "b": 10.713, "c": 6.134, "beta": 90.52}, "sites": [["Na", "2a", 0, 0, 0], ["Co", "2b", 0, 0.6714, 0.5], ["Ru", "2b", 0, 0.334, 0.5], ["Cl", "4c", 0.1365, 0.4986, 0.7231], ["Cl", "4c", 0.1713, 0.1863, 0.7215], ["Cl", "4c", 0.1858, 0.8249, 0.7211]], "relaxed_in": "r²SCAN+U (U = 2.3 eV on Co)", "starting_structure": "a calculated one from the Alexandria database"}, "values": {"has_imaginary_modes": false, "highest_frequency_cm-1": 328, "optical_frequencies_at_gamma_cm-1": [85, 93, 105, 128, 129, 131, 132, 133, 144, 158, 162, 171, 187, 189, 227, 239, 242, 256, 264, 277, 294, 294, 311, 312], "highest_longitudinal_frequency_at_gamma_cm-1": 326, "frequencies_at_zone_boundary_cm-1": {"q = (0, 0, 1/2)": [34, 35, 53, 79, 94, 108, 115, 117, 122, 140, 143, 146, 158, 165, 178, 182, 186, 230, 243, 244, 258, 263, 276, 295, 296, 311, 328], "q = (1, 0, 0) ≡ (0, 1, 0)": [36, 57, 67, 92, 97, 104, 110, 113, 114, 128, 142, 149, 156, 160, 171, 187, 193, 227, 235, 255, 258, 270, 276, 298, 304, 309, 323], "q = (1/2, 1/2, 0)": [40, 58, 68, 89, 92, 98, 107, 115, 120, 133, 143, 147, 156, 161, 172, 184, 197, 224, 245, 250, 261, 266, 279, 300, 302, 309, 318], "q = (1, 0, 1/2) ≡ (0, 1, 1/2)": [48, 53, 67, 85, 94, 98, 116, 116, 123, 124, 132, 150, 157, 160, 172, 188, 198, 228, 233, 247, 254, 273, 276, 299, 305, 306, 313], "q = (1/2, 1/2, 1/2)": [48, 55, 67, 87, 88, 104, 111, 115, 120, 129, 132, 155, 155, 159, 171, 185, 199, 222, 243, 247, 254, 268, 280, 300, 303, 307, 310]}, "dispersion_cm-1": {"(ζ, 0, 0)": {"ζ = 0": [0, 0, 0, 85, 94, 105, 128, 129, 132, 132, 138, 144, 161, 171, 175, 188, 189, 228, 242, 248, 256, 266, 277, 294, 310, 311, 315], "ζ = 1/2*": [44, 59, 71, 82, 88, 100, 105, 119, 122, 132, 142, 150, 156, 161, 167, 190, 194, 225, 244, 250, 256, 267, 279, 300, 305, 312, 314], "ζ = 1": [36, 57, 67, 92, 97, 104, 110, 113, 114, 128, 142, 149, 156, 160, 171, 187, 193, 227, 235, 255, 258, 270, 276, 298, 304, 309, 323]}, "(0, ζ, 0)": {"ζ = 0": [0, 0, 0, 85, 93, 106, 129, 131, 131, 133, 139, 145, 158, 162, 175, 187, 189, 227, 239, 252, 264, 264, 277, 294, 308, 312, 320], "ζ = 1/2*": [23, 34, 67, 82, 91, 104, 111, 121, 122, 131, 146, 152, 155, 168, 169, 188, 188, 227, 238, 253, 261, 266, 277, 297, 307, 309, 321], "ζ = 1": [36, 57, 67, 92, 97, 104, 110, 113, 114, 128, 142, 149, 156, 160, 171, 187, 193, 227, 235, 255, 258, 270, 276, 298, 304, 309, 323]}, "(0, 0, ζ)": {"ζ = 0": [0, 0, 0, 90, 93, 105, 128, 129, 131, 132, 133, 144, 158, 171, 183, 187, 189, 228, 241, 242, 256, 265, 277, 294, 294, 311, 325], "ζ = 1/4*": [22, 24, 37, 86, 97, 101, 119, 123, 127, 136, 137, 147, 162, 173, 175, 184, 187, 229, 242, 244, 257, 264, 276, 294, 295, 311, 327], "ζ = 1/2": [34, 35, 53, 79, 94, 108, 115, 117, 122, 140, 143, 146, 158, 165, 178, 182, 186, 230, 243, 244, 258, 263, 276, 295, 296, 311, 328]}}, "density_of_states": {"bin_width_cm-1": 20, "percent_of_modes": [0, 2, 5, 4, 9, 9, 8, 11, 6, 7, 0, 5, 10, 7, 3, 12, 1]}, "mean_frequency_cm-1": 178, "mean_frequency_by_element_cm-1": {"Na": 136, "Co": 153, "Ru": 191, "Cl": 188}, "debye_temperature_of_the_mean_frequency_K": 342, "widest_gap_cm-1": 21, "branch_groups": [{"branches": 17, "range_cm-1": [0, 201], "kinetic_energy_percent": {"Cl": 60, "Na": 17, "Co": 13}}, {"branches": 6, "range_cm-1": [222, 281], "kinetic_energy_percent": {"Cl": 85, "Co": 12}}, {"branches": 4, "range_cm-1": [294, 328], "kinetic_energy_percent": {"Cl": 68, "Ru": 31}}], "zero_point_energy_meV_per_atom": 33.2, "vibrational_free_energy_meV_per_atom": {"50 K": 33, "100 K": 29, "200 K": 10, "298 K": -19, "600 K": -152, "1000 K": -387}, "vibrational_entropy_J_per_K_mol_atoms": {"50 K": 3.8, "100 K": 11.3, "200 K": 24.1, "298 K": 33.1, "600 K": 49.8, "1000 K": 62.4}, "isochoric_heat_capacity_J_per_K_mol_atoms": {"50 K": 7.0, "100 K": 15.0, "200 K": 21.4, "298 K": 23.2, "600 K": 24.5, "1000 K": 24.8}, "isochoric_specific_heat_at_298_K_J_per_g_K": 0.528, "mean_on_site_force_constant_N_per_m": {"Na": 27, "Co": 97, "Ru": 286, "Cl": 88}, "rms_displacement_along_one_axis_at_298_K_Å": {"Na": 0.158, "Co": 0.124, "Ru": 0.108, "Cl": 0.138}, "rms_displacement_along_one_axis_at_0_K_Å": {"Na": 0.077, "Co": 0.05, "Ru": 0.039, "Cl": 0.059}, "rms_displacement_by_axis_at_298_K_Å": {"Na": {"a": 0.16, "b": 0.157, "c": 0.155}, "Co": {"a": 0.121, "b": 0.108, "c": 0.141}, "Ru": {"a": 0.1, "b": 0.097, "c": 0.124}, "Cl": {"a": 0.134, "b": 0.129, "c": 0.15}}}, "ground_state": {"method": "r²SCAN+U", "program": "dft", "energy_above_hull_meV_per_atom": 14, "magnetic_order": "antiferromagnetic"}, "notes_on_the_results": {"notes": ["The zone's boundary is listed only where a wave doubles the cell. The softest mode there has 56% of its kinetic energy on Cl, 28% on Ru and 16% on Co, and moves the atoms mostly along b.", "The forces are those of its calculated antiferromagnetic order at 0 K.", "Its d or f orbitals are ordered, and how its modes split depends on which of their states the search found.", "The remaining notes are on the crystal's structure and ground state.", "The crystal's relaxation began in space group P312 with 9 atoms in the primitive cell, and didn't keep that symmetry.", "The crystal has moments on Ru, which has no U, and in our tests on such compounds the gap in r²SCAN+U was typically a third of HSE06's.", "The ground state leaves out spin–orbit coupling, which is strong on Ru, and can change or remove the moments, and with them the order and any gap."]}, "run_times": {"this_property": ["r²SCAN+U single point, 128 runs (spin-polarised): from 28 s (18 atoms, 128 k-points) to 7.2 min (36 atoms, 64 k-points) on 16 vCPUs, summing to 4.2 h.", "PBEsol+U single point, 4 runs (18 atoms, spin-polarised): from 12 s to 17 s (both of those: 18 k-points, light settings) on 4 vCPUs (AMD EPYC), summing to 61 s.", "PBEsol+U single point (18 atoms, 108 k-points, spin-polarised): 28 s on 16 vCPUs (Intel Xeon).", "PBEsol+U search for the lowest filling of the orbitals, 2 runs (18 atoms, 8 k-points, spin-polarised, light settings): 30 s to 4.8 min each on 4 vCPUs.", "PBEsol+U relaxation (18 atoms, 24 k-points, spin-polarised, 8 steps): 20 s on 16 vCPUs (AMD EPYC).", "PBEsol+U single point with band energies, 2 runs (18 atoms, 108 k-points, spin-polarised): 29 s (bands at 53 k-points) and 36 s (bands at 26 k-points) on 16 vCPUs (Intel Xeon).", "PBEsol+U DFPT permittivity and Born charges with their ground state (18 atoms, 36 k-points, 144-point k-mesh for the field's response in a reduced basis, spin-polarised): 3.8 min on 16 vCPUs (Intel Xeon).", "phonopy, phonon spectrum and thermal properties from given force constants (9 atoms): 2 s on 4 vCPUs (AMD EPYC).", "phonopy, phonon density of states from given force constants (9 atoms): 2 s on 4 vCPUs (AMD EPYC).", "phonopy, phonon dispersion from given force constants (9 atoms): 1 s on 4 vCPUs (AMD EPYC).", "Together these used 70 vCPU-hours."]}}